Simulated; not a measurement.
{"formula": "MgTe", "space_group": "R3m", "property": "spin–orbit splittings at the band edges", "method": {"name": "r²SCAN with spin–orbit coupling", "program": "dft", "known_error": "In our tests on 11 semiconductors with no atom heavier than tellurium, r²SCAN's split-off energies were typically 5% under the measured ones (in Carrier and Wei, arXiv:cond-mat/0403409), while its gaps are usually too narrow, and its spin splittings have had only one test against measurement (Sakano et al., arXiv:1205.3005)."}, "notes": ["The bands, and so the gap, were made self-consistent with spin–orbit coupling, with no atom moved.", "The remaining notes are on the crystal's structure and ground state.", "The gap in r²SCAN+rVV10 is typically 20 to 30% too narrow, by our tests.", "With spin–orbit coupling a gap in r²SCAN+rVV10 is usually too narrow, so it needn't be nearer the real one than the gap without."], "values": {"r²SCAN_gap_without_the_coupling_eV": 3.19, "r²SCAN_gap_with_the_coupling_eV": 2.94, "valence_top_at": "Γ", "conduction_bottom_at": "Γ", "valence_spin_splitting_meV": 0, "valence_spin_splitting_coefficient_α_eV_Å": 0.07, "conduction_spin_splitting_meV": 0, "conduction_spin_splitting_coefficient_α_eV_Å": "under 0.05"}, "measured": ["Measured on MgTe (phase not stated): band gap 3.49 eV.", "Measured on MgTe (F-43m): band gap 3.6 eV.", "Measured on MgTe (F-43m): band gap 3.67 eV (2 K)."], "structure": {"cell": {"a": 4.559, "c": 33.413}, "sites": [["Mg", "3a", 0, 0, 0], ["Mg", "3a", 0, 0, 0.222], ["Mg", "3a", 0, 0, 0.4444], ["Te", "3a", 0, 0, 0.0835], ["Te", "3a", 0, 0, 0.3056], ["Te", "3a", 0, 0, 0.528]], "relaxed_in": "r²SCAN+rVV10", "starting_structure": "a calculated one from the Alexandria database"}, "ground_state": {"method": "r²SCAN+rVV10", "program": "dft", "energy_above_hull_meV_per_atom": 0, "magnetic_order": "none"}, "notes_on_the_results": {"notes": ["Without the coupling, the valence edge at Γ has three levels within 7.1 meV. With it, the second pair of levels there lies 4.2 meV lower than the first, and the third 374 meV lower. The closest fit to one threefold level has a split-off energy of 372 meV. That doesn't count as a value, since without the coupling another level lies 353 meV lower, and the coupling here may be strong enough to mingle the two.", "Without the coupling, the conduction edge isn't a threefold level that lies clear of the other bands, so it gets no split-off energy.", "Spins at the valence edge: the band's two branches lie within 1 meV of each other. Near Γ they part by 2αk, with a linear coefficient α of 0.07 eV Å across [0 0 1] and next to nothing along it. The spins circle round the point at right angles to k, in Rashba's pattern. Their component along any one axis makes up at most 50% of their squared length, with each direction of k weighted by its splitting squared. Rashba's pattern makes up 100% of the spins' squared length, with the same weights.", "Spins at the conduction edge: the band's two branches lie within 1 meV of each other. Near Γ they have no splitting that is linear in k, or one with a coefficient under 0.05 eV Å. The fit gives about 0.013, which is too small to be resolved here."]}, "run_times": {"this_property": ["r²SCAN single point, 2 runs (6 atoms): 8 s (50 k-points) and 9 s (242 k-points) on 4 vCPUs (AMD EPYC).", "r²SCAN single point with band energies, 2 runs (6 atoms, 50 k-points): 7 s (bands at 19 k-points) and 11 s (bands at 56 k-points) on 4 vCPUs (AMD EPYC).", "r²SCAN+SOC single point with band energies (6 atoms, 50 k-points, with a search for the band edges over many further k-points): 19 s on 16 vCPUs (AMD EPYC).", "Together these used 7.4 vCPU-minutes."]}}